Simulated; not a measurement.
{"material": "amorphous Y₁O₀.₉₁N₀.₃₉ on 4H-SiC", "family": "amorphous insulators on GaN and silicon carbide", "design": {"channel": "4H-SiC", "host": "Y", "guest": null, "share": 0.5, "nitrogen": 0.3}, "what": "one periodic stack of amorphous Y₁O₀.₉₁N₀.₃₉ and 4H-SiC(0001), with two interfaces", "formula": "Y41C120H24N19O45Si120", "method": "Quenched from the melt with the learned potential PET-MAD, and partly relaxed in r²SCAN with the channel's inner planes held. The barriers use this stack's line-up, HSE06 edges for the channel, and dielectric-dependent PBE0 edges for the vibrating glass. The channel is two mirrored halves, whose backs are capped with hydrogen and face each other across a gap.", "check_against_measurements": {"summary": "Barriers for holes were compared with 18 photoemission values from three groups, mostly of simple oxides on GaN. A change of insulator within one group's values was 0.63 eV off, against 1.03 eV for predicting no change, but among the metal oxides alone it was hardly better than predicting no change. Barriers for electrons failed the same check (1.6 eV off, no better than no change), and oxynitrides, the interface's own dipole and the other properties are unchecked.", "properties": {"barrier for holes": {"bar": "missed, with an error in a change of 0.63 eV, where 0.5 was allowed and predicting no change gives 1.03", "least_change_taken_as_resolved": "0.65 eV"}}, "failed": {"barrier for electrons": "an error in a change of 1.63 eV, against a bar of 0.50 and 1.60 for predicting no change"}}, "known_limit": "Against 12 measured cases on GaN and SiC, ten of this method's conduction edges were within about 0.8 eV, as often high as low. MgO's was about 3 eV too low, and that of an oxide of Al and Ti 1.5 eV too high. So a change in the barrier for electrons between insulators was no better than predicting none.", "caveats": ["By our own rule, a cell is partly crystallised if its cations' strongest Bragg peak is over half a perfect crystal's. Glassy ones have 0.15 to 0.4 of it, and some lie between.", "The hybrid's gaps of these glasses can miss those of real films by about 2 eV either way. Silica's is 9.9 eV against a measured 8.9 (Afanas'ev and Stesmans, 2000), and MgO's barriers on GaN are 2.3 eV for holes and 0.1 for electrons, against a measured 1.2 and 2.8 (Supardan and colleagues, 2019)."], "quench_ps": 13.8, "partly_crystallised": false, "strongest_bragg_peak_of_the_cations": 0.423, "barriers_ev": {"electrons": -0.786, "holes": 1.089}, "r2scan_gap_at_one_k_point_ev": 1.444, "largest_force_left_ev_angstrom": 0.7, "structure_from_learned_potential": {"lattice_angstrom": [[9.228, 5.328, 0.0], [-9.228, 5.328, 0.0], [0.0, 0.0, 47.527]], "sites_fractional": [["Si", 0.0028, 0.4999, 0.5758], ["Si", 0.1663, 0.8389, 0.5774], ["Si", 0.9994, 0.9992, 0.5759], ["Si", 0.1715, 0.3311, 0.5767], ["Si", 0.3295, 0.6698, 0.5761], ["Si", 0.3398, 0.1697, 0.5774], ["Si", 0.4976, 0.4998, 0.5765], ["Si", 0.6575, 0.8266, 0.5769], ["Si", 0.5059, 0.0073, 0.5768], ["Si", 0.6724, 0.3358, 0.5779], ["Si", 0.8281, 0.6661, 0.5762], ["Si", 0.8353, 0.1671, 0.5796], ["C", 0.1652, 0.6698, 0.5632], ["C", 0.3365, 0.0023, 0.5637], ["C", 0.1689, 0.1647, 0.5634], ["C", 0.3328, 0.5025, 0.5636], ["C", 0.4979, 0.8354, 0.5636], ["C", 0.5036, 0.3361, 0.5639], ["C", 0.663, 0.6654, 0.563], ["C", 0.8293, 0.9969, 0.5648], ["C", 0.6717, 0.1696, 0.5638], ["C", 0.8362, 0.5026, 0.5635], ["C", 0.9972, 0.8325, 0.5633], ["C", 0.0023, 0.3316, 0.5642], ["Si", 0.1663, 0.6674, 0.5236], ["Si", 0.3341, 0.0006, 0.5239], ["Si", 0.1671, 0.1662, 0.5237], ["Si", 0.333, 0.5003, 0.5237], ["Si", 0.4997, 0.834, 0.5237], ["Si", 0.5007, 0.3336, 0.524], ["Si", 0.6661, 0.6664, 0.5234], ["Si", 0.8322, 0.9995, 0.5243], ["Si", 0.6678, 0.1673, 0.5241], ["Si", 0.8337, 0.5004, 0.5238], ["Si", 0.9995, 0.833, 0.5237], ["Si", 0.9999, 0.3325, 0.5241], ["C", 0.1667, 0.5, 0.5105], ["C", 0.3333, 0.8333, 0.5105], ["C", 0.1667, 1.0, 0.5105], ["C", 0.3333, 0.3333, 0.5105], ["C", 0.5, 0.6667, 0.5105], ["C", 0.5, 0.1667, 0.5105], ["C", 0.6667, 0.5, 0.5105], ["C", 0.8333, 0.8333, 0.5105], ["C", 0.6667, 1.0, 0.5105], ["C", 0.8333, 0.3333, 0.5105], ["C", 0.0, 0.6667, 0.5105], ["C", 0.0, 0.1667, 0.5105], ["Si", 0.1667, 0.5, 0.4706], ["Si", 0.3333, 0.8333, 0.4706], ["Si", 0.1667, 1.0, 0.4706], ["Si", 0.3333, 0.3333, 0.4706], ["Si", 0.5, 0.6667, 0.4706], ["Si", 0.5, 0.1667, 0.4706], ["Si", 0.6667, 0.5, 0.4706], ["Si", 0.8333, 0.8333, 0.4706], ["Si", 0.6667, 1.0, 0.4706], ["Si", 0.8333, 0.3333, 0.4706], ["Si", 0.0, 0.6667, 0.4706], ["Si", 0.0, 0.1667, 0.4706], ["C", 0.1667, 0.6667, 0.4574], ["C", 0.3333, 0.0, 0.4574], ["C", 0.1667, 0.1667, 0.4574], ["C", 0.3333, 0.5, 0.4574], ["C", 0.5, 0.8333, 0.4574], ["C", 0.5, 0.3333, 0.4574], ["C", 0.6667, 0.6667, 0.4574], ["C", 0.8333, 0.0, 0.4574], ["C", 0.6667, 0.1667, 0.4574], ["C", 0.8333, 0.5, 0.4574], ["C", 0.0, 0.8333, 0.4574], ["C", 0.0, 0.3333, 0.4574], ["Si", 0.1667, 0.6667, 0.4177], ["Si", 0.3333, 0.0, 0.4177], ["Si", 0.1667, 0.1667, 0.4177], ["Si", 0.3333, 0.5, 0.4177], ["Si", 0.5, 0.8333, 0.4177], ["Si", 0.5, 0.3333, 0.4177], ["Si", 0.6667, 0.6667, 0.4177], ["Si", 0.8333, 0.0, 0.4177], ["Si", 0.6667, 0.1667, 0.4177], ["Si", 0.8333, 0.5, 0.4177], ["Si", 0.0, 0.8333, 0.4177], ["Si", 0.0, 0.3333, 0.4177], ["C", 1.0, 0.5, 0.4045], ["C", 0.1667, 0.8333, 0.4045], ["C", 0.0, 0.0, 0.4045], ["C", 0.1667, 0.3333, 0.4045], ["C", 0.3333, 0.6667, 0.4045], ["C", 0.3333, 0.1667, 0.4045], ["C", 0.5, 0.5, 0.4045], ["C", 0.6667, 0.8333, 0.4045], ["C", 0.5, 1.0, 0.4045], ["C", 0.6667, 0.3333, 0.4045], ["C", 0.8333, 0.6667, 0.4045], ["C", 0.8333, 0.1667, 0.4045], ["Si", 1.0, 0.5, 0.3647], ["Si", 0.1667, 0.8333, 0.3647], ["Si", 0.0, 0.0, 0.3647], ["Si", 0.1667, 0.3333, 0.3647], ["Si", 0.3333, 0.6667, 0.3647], ["Si", 0.3333, 0.1667, 0.3647], ["Si", 0.5, 0.5, 0.3647], ["Si", 0.6667, 0.8333, 0.3647], ["Si", 0.5, 1.0, 0.3647], ["Si", 0.6667, 0.3333, 0.3647], ["Si", 0.8333, 0.6667, 0.3647], ["Si", 0.8333, 0.1667, 0.3647], ["C", 0.1667, 0.6667, 0.3514], ["C", 0.3333, 0.0, 0.3514], ["C", 0.1667, 0.1667, 0.3514], ["C", 0.3333, 0.5, 0.3514], ["C", 0.5, 0.8333, 0.3514], ["C", 0.5, 0.3333, 0.3514], ["C", 0.6667, 0.6667, 0.3514], ["C", 0.8333, 0.0, 0.3514], ["C", 0.6667, 0.1667, 0.3514], ["C", 0.8333, 0.5, 0.3514], ["C", 0.0, 0.8333, 0.3514], ["C", 0.0, 0.3333, 0.3514], ["H", 0.1667, 0.6667, 0.3289], ["H", 0.3333, 0.0, 0.3289], ["H", 0.1667, 0.1667, 0.3289], ["H", 0.3333, 0.5, 0.3289], ["H", 0.5, 0.8333, 0.3289], ["H", 0.5, 0.3333, 0.3289], ["H", 0.6667, 0.6667, 0.3289], ["H", 0.8333, 0.0, 0.3289], ["H", 0.6667, 0.1667, 0.3289], ["H", 0.8333, 0.5, 0.3289], ["H", 0.0, 0.8333, 0.3289], ["H", 0.0, 0.3333, 0.3289], ["Si", 0.9874, 0.4892, 0.0012], ["Si", 0.1681, 0.8445, 0.0007], ["Si", 0.0039, 0.0076, 0.0004], ["Si", 0.1582, 0.3306, 0.0013], ["Si", 0.3166, 0.6577, 0.9969], ["Si", 0.3347, 0.1829, 0.9976], ["Si", 0.5036, 0.51, 0.9966], ["Si", 0.6733, 0.8361, 1.0], ["Si", 0.4983, 0.9962, 0.9977], ["Si", 0.6624, 0.3338, 0.999], ["Si", 0.8396, 0.6695, 0.9973], ["Si", 0.8306, 0.1656, 0.0043], ["C", 0.1574, 0.6665, 0.0122], ["C", 0.3377, 0.0088, 0.012], ["C", 0.1672, 0.1704, 0.0142], ["C", 0.3297, 0.4995, 0.012], ["C", 0.4963, 0.8284, 0.011], ["C", 0.5012, 0.3415, 0.0125], ["C", 0.6716, 0.6698, 0.0124], ["C", 0.8345, 0.0018, 0.0145], ["C", 0.6617, 0.1648, 0.0127], ["C", 0.8287, 0.4993, 0.0134], ["C", 1.0, 0.8379, 0.0133], ["C", 0.9958, 0.3319, 0.0156], ["Si", 0.1652, 0.6667, 0.0523], ["Si", 0.3347, 0.0023, 0.0521], ["Si", 0.1677, 0.1674, 0.0531], ["Si", 0.3337, 0.5003, 0.052], ["Si", 0.4986, 0.8316, 0.0517], ["Si", 0.5001, 0.3353, 0.0521], ["Si", 0.6673, 0.6664, 0.0521], ["Si", 0.8336, 1.0, 0.0537], ["Si", 0.6652, 0.1661, 0.0529], ["Si", 0.8321, 0.5005, 0.0527], ["Si", 0.9996, 0.8337, 0.0527], ["Si", 0.9995, 0.3332, 0.0543], ["C", 0.1667, 0.5, 0.0661], ["C", 0.3333, 0.8333, 0.0661], ["C", 0.1667, 1.0, 0.0661], ["C", 0.3333, 0.3333, 0.0661], ["C", 0.5, 0.6667, 0.0661], ["C", 0.5, 0.1667, 0.0661], ["C", 0.6667, 0.5, 0.0661], ["C", 0.8333, 0.8333, 0.0661], ["C", 0.6667, 1.0, 0.0661], ["C", 0.8333, 0.3333, 0.0661], ["C", 0.0, 0.6667, 0.0661], ["C", 0.0, 0.1667, 0.0661], ["Si", 0.1667, 0.5, 0.106], ["Si", 0.3333, 0.8333, 0.106], ["Si", 0.1667, 1.0, 0.106], ["Si", 0.3333, 0.3333, 0.106], ["Si", 0.5, 0.6667, 0.106], ["Si", 0.5, 0.1667, 0.106], ["Si", 0.6667, 0.5, 0.106], ["Si", 0.8333, 0.8333, 0.106], ["Si", 0.6667, 1.0, 0.106], ["Si", 0.8333, 0.3333, 0.106], ["Si", 0.0, 0.6667, 0.106], ["Si", 0.0, 0.1667, 0.106], ["C", 0.1667, 0.6667, 0.1192], ["C", 0.3333, 0.0, 0.1192], ["C", 0.1667, 0.1667, 0.1192], ["C", 0.3333, 0.5, 0.1192], ["C", 0.5, 0.8333, 0.1192], ["C", 0.5, 0.3333, 0.1192], ["C", 0.6667, 0.6667, 0.1192], ["C", 0.8333, 0.0, 0.1192], ["C", 0.6667, 0.1667, 0.1192], ["C", 0.8333, 0.5, 0.1192], ["C", 0.0, 0.8333, 0.1192], ["C", 0.0, 0.3333, 0.1192], ["Si", 0.1667, 0.6667, 0.1589], ["Si", 0.3333, 0.0, 0.1589], ["Si", 0.1667, 0.1667, 0.1589], ["Si", 0.3333, 0.5, 0.1589], ["Si", 0.5, 0.8333, 0.1589], ["Si", 0.5, 0.3333, 0.1589], ["Si", 0.6667, 0.6667, 0.1589], ["Si", 0.8333, 0.0, 0.1589], ["Si", 0.6667, 0.1667, 0.1589], ["Si", 0.8333, 0.5, 0.1589], ["Si", 0.0, 0.8333, 0.1589], ["Si", 0.0, 0.3333, 0.1589], ["C", 1.0, 0.5, 0.1721], ["C", 0.1667, 0.8333, 0.1721], ["C", 0.0, 0.0, 0.1721], ["C", 0.1667, 0.3333, 0.1721], ["C", 0.3333, 0.6667, 0.1721], ["C", 0.3333, 0.1667, 0.1721], ["C", 0.5, 0.5, 0.1721], ["C", 0.6667, 0.8333, 0.1721], ["C", 0.5, 1.0, 0.1721], ["C", 0.6667, 0.3333, 0.1721], ["C", 0.8333, 0.6667, 0.1721], ["C", 0.8333, 0.1667, 0.1721], ["Si", 1.0, 0.5, 0.2119], ["Si", 0.1667, 0.8333, 0.2119], ["Si", 0.0, 0.0, 0.2119], ["Si", 0.1667, 0.3333, 0.2119], ["Si", 0.3333, 0.6667, 0.2119], ["Si", 0.3333, 0.1667, 0.2119], ["Si", 0.5, 0.5, 0.2119], ["Si", 0.6667, 0.8333, 0.2119], ["Si", 0.5, 1.0, 0.2119], ["Si", 0.6667, 0.3333, 0.2119], ["Si", 0.8333, 0.6667, 0.2119], ["Si", 0.8333, 0.1667, 0.2119], ["C", 0.1667, 0.6667, 0.2252], ["C", 0.3333, 0.0, 0.2252], ["C", 0.1667, 0.1667, 0.2252], ["C", 0.3333, 0.5, 0.2252], ["C", 0.5, 0.8333, 0.2252], ["C", 0.5, 0.3333, 0.2252], ["C", 0.6667, 0.6667, 0.2252], ["C", 0.8333, 0.0, 0.2252], ["C", 0.6667, 0.1667, 0.2252], ["C", 0.8333, 0.5, 0.2252], ["C", 0.0, 0.8333, 0.2252], ["C", 0.0, 0.3333, 0.2252], ["H", 0.1667, 0.6667, 0.2477], ["H", 0.3333, 0.0, 0.2477], ["H", 0.1667, 0.1667, 0.2477], ["H", 0.3333, 0.5, 0.2477], ["H", 0.5, 0.8333, 0.2477], ["H", 0.5, 0.3333, 0.2477], ["H", 0.6667, 0.6667, 0.2477], ["H", 0.8333, 0.0, 0.2477], ["H", 0.6667, 0.1667, 0.2477], ["H", 0.8333, 0.5, 0.2477], ["H", 0.0, 0.8333, 0.2477], ["H", 0.0, 0.3333, 0.2477], ["Y", 0.9772, 0.1165, 0.7042], ["Y", 0.6265, 0.4627, 0.6393], ["O", 0.8368, 0.8635, 0.8486], ["N", 0.1634, 0.8509, 0.6132], ["O", 0.7956, 0.307, 0.9092], ["Y", 0.6544, 0.4498, 0.704], ["O", 0.1853, 0.5433, 0.8422], ["O", 0.1766, 0.8637, 0.966], ["O", 0.0871, 0.6607, 0.901], ["Y", 0.9804, 0.6557, 0.6334], ["O", 0.598, 0.9763, 0.8492], ["O", 0.2414, 0.8955, 0.8417], ["N", 0.8728, 0.9101, 0.6781], ["Y", 0.9581, 0.7424, 0.878], ["Y", 0.3348, 0.1201, 0.7008], ["O", 0.811, 0.6604, 0.6112], ["O", 0.0153, 0.5013, 0.6109], ["O", 0.2201, 0.5283, 0.6694], ["O", 0.9415, 0.2089, 0.8374], ["Y", 0.4954, 0.7555, 0.9428], ["N", 0.0781, 0.9721, 0.8969], ["O", 0.4934, 0.5059, 0.6113], ["N", 0.6876, 0.3428, 0.6134], ["Y", 0.1986, 0.9154, 0.7617], ["O", 0.9876, 0.4785, 0.7871], ["O", 0.1224, 0.3174, 0.9678], ["O", 0.9644, 0.4523, 0.9672], ["O", 0.8983, 0.2394, 0.6742], ["Y", 0.4463, 0.3409, 0.7747], ["Y", 0.7638, 0.0153, 0.8183], ["Y", 0.9912, 0.7958, 0.6984], ["Y", 0.0828, 0.657, 0.9463], ["O", 0.4968, 0.9873, 0.9629], ["Y", 0.9149, 0.261, 0.9395], ["Y", 0.804, 0.7065, 0.812], ["Y", 0.4708, 0.7011, 0.7762], ["N", 0.2268, 0.9091, 0.6734], ["O", 0.6333, 0.8045, 0.6117], ["Y", 0.3443, 0.866, 0.637], ["N", 0.9998, 0.7702, 0.786], ["Y", 0.6486, 0.1106, 0.8899], ["N", 0.6839, 0.4713, 0.7892], ["Y", 0.1608, 0.5215, 0.7579], ["O", 0.2026, 0.215, 0.6786], ["O", 0.0993, 0.3246, 0.9082], ["Y", 0.4402, 0.9908, 0.8119], ["O", 0.1872, 0.3253, 0.611], ["Y", 0.7909, 0.3672, 0.8119], ["N", 0.096, 0.6633, 0.7269], ["Y", 0.1791, 0.0605, 0.6392], ["Y", 0.2698, 0.0694, 0.8692], ["O", 0.2137, 0.2304, 0.8545], ["N", 0.859, 0.5528, 0.6734], ["O", 0.4346, 0.337, 0.727], ["N", 0.8618, 0.6713, 0.9613], ["Y", 0.6811, 0.4973, 0.938], ["Y", 0.6571, 0.127, 0.7445], ["Y", 0.8796, 0.8769, 0.9361], ["Y", 0.8134, 0.9588, 0.6353], ["O", 0.519, 0.0192, 0.612], ["O", 0.3528, 0.1111, 0.787], ["Y", 0.3234, 0.7911, 0.7053], ["Y", 0.6785, 0.1898, 0.6423], ["O", 0.4432, 0.1042, 0.8985], ["O", 0.3493, 0.1744, 0.6117], ["Y", 0.4377, 0.6273, 0.642], ["O", 0.5474, 0.2675, 0.6722], ["O", 0.7515, 0.0057, 0.7255], ["N", 0.4325, 0.6497, 0.9008], ["Y", 0.1701, 0.3553, 0.8239], ["O", 0.6609, 0.3267, 0.9651], ["N", 0.5127, 0.5343, 0.9605], ["O", 0.764, 0.6856, 0.9028], ["N", 0.3151, 0.4582, 0.784], ["O", 0.7726, 0.6711, 0.7241], ["O", 0.0065, 0.0228, 0.9669], ["Y", 0.2061, 0.551, 0.8872], ["N", 0.8434, 0.1656, 0.6159], ["Y", 0.3129, 0.4348, 0.7024], ["O", 0.0991, 0.3586, 0.7238], ["Y", 0.3461, 0.0433, 0.9411], ["O", 0.4233, 0.0046, 0.7276], ["N", 0.2833, 0.6425, 0.9614], ["Y", 0.8768, 0.585, 0.7572], ["O", 0.8984, 0.5957, 0.8394], ["O", 0.4974, 0.8226, 0.6698], ["O", 0.4139, 0.6618, 0.7285], ["Y", 0.6477, 0.7921, 0.8793], ["Y", 0.1209, 0.6881, 0.8178], ["O", 0.7756, 0.3598, 0.7281], ["Y", 0.9693, 0.4495, 0.6987], ["N", 0.7714, 0.9974, 0.9064], ["Y", 0.6632, 0.791, 0.7034], ["N", 0.3196, 0.7882, 0.7858], ["O", 0.7012, 0.8553, 0.9661], ["O", 0.6771, 0.8063, 0.7956], ["N", 0.333, 0.2097, 0.9623], ["O", 0.9979, 0.997, 0.611], ["Y", 0.0491, 0.3521, 0.6376], ["O", 0.3248, 0.6798, 0.6109], ["Y", 0.2972, 0.3787, 0.9405], ["Y", 0.9959, 0.119, 0.8788], ["O", 0.5334, 0.5556, 0.6774], ["O", 0.1194, 0.0016, 0.7252], ["N", 0.6731, 0.1344, 0.792]]}, "structure_after_r2scan": {"lattice_angstrom": [[9.228, 5.328, 0.0], [-9.228, 5.328, 0.0], [0.0, 0.0, 47.527]], "sites_fractional": [["Si", 0.0041, 0.5006, 0.5757], ["Si", 0.1728, 0.8397, 0.5776], ["Si", 0.0016, 0.0029, 0.5766], ["Si", 0.1749, 0.3373, 0.5769], ["Si", 0.334, 0.6694, 0.5761], ["Si", 0.3391, 0.1714, 0.5767], ["Si", 0.5026, 0.5019, 0.5758], ["Si", 0.6641, 0.8307, 0.5772], ["Si", 0.5046, 0.0069, 0.5761], ["Si", 0.6699, 0.3398, 0.577], ["Si", 0.8388, 0.6712, 0.5763], ["Si", 0.8321, 0.1651, 0.5786], ["C", 0.1686, 0.6697, 0.5635], ["C", 0.3376, 0.0042, 0.5632], ["C", 0.1694, 0.1689, 0.5639], ["C", 0.3368, 0.5042, 0.5633], ["C", 0.5009, 0.8363, 0.5638], ["C", 0.5024, 0.3368, 0.5629], ["C", 0.6698, 0.668, 0.5635], ["C", 0.8328, 0.9991, 0.5643], ["C", 0.6706, 0.1715, 0.5636], ["C", 0.8386, 0.5042, 0.5634], ["C", 0.0042, 0.8379, 0.5638], ["C", 0.0032, 0.3324, 0.5644], ["Si", 0.1669, 0.6675, 0.5237], ["Si", 0.334, 0.0007, 0.5238], ["Si", 0.1669, 0.1669, 0.5239], ["Si", 0.3336, 0.5005, 0.5235], ["Si", 0.5001, 0.8339, 0.5238], ["Si", 0.5003, 0.3336, 0.5236], ["Si", 0.6674, 0.6669, 0.5237], ["Si", 0.833, 0.9997, 0.5241], ["Si", 0.6674, 0.1676, 0.5239], ["Si", 0.8341, 0.5006, 0.5237], ["Si", 0.0008, 0.8341, 0.5239], ["Si", 0.0002, 0.3325, 0.5241], ["C", 0.1667, 0.5, 0.5105], ["C", 0.3333, 0.8333, 0.5105], ["C", 0.1667, 1.0, 0.5105], ["C", 0.3333, 0.3333, 0.5105], ["C", 0.5, 0.6667, 0.5105], ["C", 0.5, 0.1667, 0.5105], ["C", 0.6667, 0.5, 0.5105], ["C", 0.8333, 0.8333, 0.5105], ["C", 0.6667, 1.0, 0.5105], ["C", 0.8333, 0.3333, 0.5105], ["C", 0.0, 0.6667, 0.5105], ["C", 0.0, 0.1667, 0.5105], ["Si", 0.1667, 0.5, 0.4706], ["Si", 0.3333, 0.8333, 0.4706], ["Si", 0.1667, 1.0, 0.4706], ["Si", 0.3333, 0.3333, 0.4706], ["Si", 0.5, 0.6667, 0.4706], ["Si", 0.5, 0.1667, 0.4706], ["Si", 0.6667, 0.5, 0.4706], ["Si", 0.8333, 0.8333, 0.4706], ["Si", 0.6667, 1.0, 0.4706], ["Si", 0.8333, 0.3333, 0.4706], ["Si", 0.0, 0.6667, 0.4706], ["Si", 0.0, 0.1667, 0.4706], ["C", 0.1667, 0.6667, 0.4574], ["C", 0.3333, 0.0, 0.4574], ["C", 0.1667, 0.1667, 0.4574], ["C", 0.3333, 0.5, 0.4574], ["C", 0.5, 0.8333, 0.4574], ["C", 0.5, 0.3333, 0.4574], ["C", 0.6667, 0.6667, 0.4574], ["C", 0.8333, 0.0, 0.4574], ["C", 0.6667, 0.1667, 0.4574], ["C", 0.8333, 0.5, 0.4574], ["C", 0.0, 0.8333, 0.4574], ["C", 0.0, 0.3333, 0.4574], ["Si", 0.1667, 0.6667, 0.4177], ["Si", 0.3333, 0.0, 0.4177], ["Si", 0.1667, 0.1667, 0.4177], ["Si", 0.3333, 0.5, 0.4177], ["Si", 0.5, 0.8333, 0.4177], ["Si", 0.5, 0.3333, 0.4177], ["Si", 0.6667, 0.6667, 0.4177], ["Si", 0.8333, 0.0, 0.4177], ["Si", 0.6667, 0.1667, 0.4177], ["Si", 0.8333, 0.5, 0.4177], ["Si", 0.0, 0.8333, 0.4177], ["Si", 0.0, 0.3333, 0.4177], ["C", 1.0, 0.5, 0.4045], ["C", 0.1667, 0.8333, 0.4045], ["C", 0.0, 0.0, 0.4045], ["C", 0.1667, 0.3333, 0.4045], ["C", 0.3333, 0.6667, 0.4045], ["C", 0.3333, 0.1667, 0.4045], ["C", 0.5, 0.5, 0.4045], ["C", 0.6667, 0.8333, 0.4045], ["C", 0.5, 1.0, 0.4045], ["C", 0.6667, 0.3333, 0.4045], ["C", 0.8333, 0.6667, 0.4045], ["C", 0.8333, 0.1667, 0.4045], ["Si", 1.0, 0.5, 0.3647], ["Si", 0.1667, 0.8333, 0.3647], ["Si", 0.0, 0.0, 0.3647], ["Si", 0.1667, 0.3333, 0.3647], ["Si", 0.3333, 0.6667, 0.3647], ["Si", 0.3333, 0.1667, 0.3647], ["Si", 0.5, 0.5, 0.3647], ["Si", 0.6667, 0.8333, 0.3647], ["Si", 0.5, 1.0, 0.3647], ["Si", 0.6667, 0.3333, 0.3647], ["Si", 0.8333, 0.6667, 0.3647], ["Si", 0.8333, 0.1667, 0.3647], ["C", 0.1667, 0.6667, 0.3514], ["C", 0.3333, 0.0, 0.3514], ["C", 0.1667, 0.1667, 0.3514], ["C", 0.3333, 0.5, 0.3514], ["C", 0.5, 0.8333, 0.3514], ["C", 0.5, 0.3333, 0.3514], ["C", 0.6667, 0.6667, 0.3514], ["C", 0.8333, 0.0, 0.3514], ["C", 0.6667, 0.1667, 0.3514], ["C", 0.8333, 0.5, 0.3514], ["C", 0.0, 0.8333, 0.3514], ["C", 0.0, 0.3333, 0.3514], ["H", 0.1667, 0.6667, 0.3289], ["H", 0.3333, 0.0, 0.3289], ["H", 0.1667, 0.1667, 0.3289], ["H", 0.3333, 0.5, 0.3289], ["H", 0.5, 0.8333, 0.3289], ["H", 0.5, 0.3333, 0.3289], ["H", 0.6667, 0.6667, 0.3289], ["H", 0.8333, 0.0, 0.3289], ["H", 0.6667, 0.1667, 0.3289], ["H", 0.8333, 0.5, 0.3289], ["H", 0.0, 0.8333, 0.3289], ["H", 0.0, 0.3333, 0.3289], ["Si", 0.9874, 0.4868, 0.0007], ["Si", 0.1656, 0.8414, 0.9999], ["Si", 0.0008, 0.0089, 0.9989], ["Si", 0.165, 0.3328, 0.0009], ["Si", 0.3205, 0.6632, 0.9969], ["Si", 0.3356, 0.176, 0.997], ["Si", 0.5003, 0.5052, 0.9976], ["Si", 0.6693, 0.8313, 0.0], ["Si", 0.5019, 0.9947, 0.9988], ["Si", 0.6637, 0.3313, 0.9997], ["Si", 0.8371, 0.6657, 0.9978], ["Si", 0.8294, 0.1637, 0.0101], ["C", 0.1565, 0.6646, 0.0118], ["C", 0.3372, 0.0043, 0.0117], ["C", 0.1675, 0.1683, 0.013], ["C", 0.3306, 0.5016, 0.0122], ["C", 0.4974, 0.8279, 0.012], ["C", 0.5001, 0.337, 0.0124], ["C", 0.6694, 0.6663, 0.0126], ["C", 0.832, 0.9987, 0.0143], ["C", 0.6628, 0.1642, 0.0137], ["C", 0.8296, 0.4968, 0.0135], ["C", 0.9986, 0.8387, 0.0123], ["C", 0.9984, 0.3301, 0.015], ["Si", 0.1645, 0.6665, 0.0522], ["Si", 0.334, 0.001, 0.052], ["Si", 0.168, 0.1667, 0.0526], ["Si", 0.3339, 0.5007, 0.0521], ["Si", 0.4984, 0.8308, 0.0521], ["Si", 0.4998, 0.3348, 0.0521], ["Si", 0.6666, 0.6655, 0.0522], ["Si", 0.8332, 0.9986, 0.0542], ["Si", 0.6648, 0.1661, 0.0541], ["Si", 0.8324, 0.5005, 0.0528], ["Si", 0.9997, 0.8344, 0.0523], ["Si", 0.0007, 0.3336, 0.0547], ["C", 0.1667, 0.5, 0.0661], ["C", 0.3333, 0.8333, 0.0661], ["C", 0.1667, 1.0, 0.0661], ["C", 0.3333, 0.3333, 0.0661], ["C", 0.5, 0.6667, 0.0661], ["C", 0.5, 0.1667, 0.0661], ["C", 0.6667, 0.5, 0.0661], ["C", 0.8333, 0.8333, 0.0661], ["C", 0.6667, 1.0, 0.0661], ["C", 0.8333, 0.3333, 0.0661], ["C", 0.0, 0.6667, 0.0661], ["C", 0.0, 0.1667, 0.0661], ["Si", 0.1667, 0.5, 0.106], ["Si", 0.3333, 0.8333, 0.106], ["Si", 0.1667, 1.0, 0.106], ["Si", 0.3333, 0.3333, 0.106], ["Si", 0.5, 0.6667, 0.106], ["Si", 0.5, 0.1667, 0.106], ["Si", 0.6667, 0.5, 0.106], ["Si", 0.8333, 0.8333, 0.106], ["Si", 0.6667, 1.0, 0.106], ["Si", 0.8333, 0.3333, 0.106], ["Si", 0.0, 0.6667, 0.106], ["Si", 0.0, 0.1667, 0.106], ["C", 0.1667, 0.6667, 0.1192], ["C", 0.3333, 0.0, 0.1192], ["C", 0.1667, 0.1667, 0.1192], ["C", 0.3333, 0.5, 0.1192], ["C", 0.5, 0.8333, 0.1192], ["C", 0.5, 0.3333, 0.1192], ["C", 0.6667, 0.6667, 0.1192], ["C", 0.8333, 0.0, 0.1192], ["C", 0.6667, 0.1667, 0.1192], ["C", 0.8333, 0.5, 0.1192], ["C", 0.0, 0.8333, 0.1192], ["C", 0.0, 0.3333, 0.1192], ["Si", 0.1667, 0.6667, 0.1589], ["Si", 0.3333, 0.0, 0.1589], ["Si", 0.1667, 0.1667, 0.1589], ["Si", 0.3333, 0.5, 0.1589], ["Si", 0.5, 0.8333, 0.1589], ["Si", 0.5, 0.3333, 0.1589], ["Si", 0.6667, 0.6667, 0.1589], ["Si", 0.8333, 0.0, 0.1589], ["Si", 0.6667, 0.1667, 0.1589], ["Si", 0.8333, 0.5, 0.1589], ["Si", 0.0, 0.8333, 0.1589], ["Si", 0.0, 0.3333, 0.1589], ["C", 1.0, 0.5, 0.1721], ["C", 0.1667, 0.8333, 0.1721], ["C", 0.0, 0.0, 0.1721], ["C", 0.1667, 0.3333, 0.1721], ["C", 0.3333, 0.6667, 0.1721], ["C", 0.3333, 0.1667, 0.1721], ["C", 0.5, 0.5, 0.1721], ["C", 0.6667, 0.8333, 0.1721], ["C", 0.5, 1.0, 0.1721], ["C", 0.6667, 0.3333, 0.1721], ["C", 0.8333, 0.6667, 0.1721], ["C", 0.8333, 0.1667, 0.1721], ["Si", 1.0, 0.5, 0.2119], ["Si", 0.1667, 0.8333, 0.2119], ["Si", 0.0, 0.0, 0.2119], ["Si", 0.1667, 0.3333, 0.2119], ["Si", 0.3333, 0.6667, 0.2119], ["Si", 0.3333, 0.1667, 0.2119], ["Si", 0.5, 0.5, 0.2119], ["Si", 0.6667, 0.8333, 0.2119], ["Si", 0.5, 1.0, 0.2119], ["Si", 0.6667, 0.3333, 0.2119], ["Si", 0.8333, 0.6667, 0.2119], ["Si", 0.8333, 0.1667, 0.2119], ["C", 0.1667, 0.6667, 0.2252], ["C", 0.3333, 0.0, 0.2252], ["C", 0.1667, 0.1667, 0.2252], ["C", 0.3333, 0.5, 0.2252], ["C", 0.5, 0.8333, 0.2252], ["C", 0.5, 0.3333, 0.2252], ["C", 0.6667, 0.6667, 0.2252], ["C", 0.8333, 0.0, 0.2252], ["C", 0.6667, 0.1667, 0.2252], ["C", 0.8333, 0.5, 0.2252], ["C", 0.0, 0.8333, 0.2252], ["C", 0.0, 0.3333, 0.2252], ["H", 0.1667, 0.6667, 0.2477], ["H", 0.3333, 0.0, 0.2477], ["H", 0.1667, 0.1667, 0.2477], ["H", 0.3333, 0.5, 0.2477], ["H", 0.5, 0.8333, 0.2477], ["H", 0.5, 0.3333, 0.2477], ["H", 0.6667, 0.6667, 0.2477], ["H", 0.8333, 0.0, 0.2477], ["H", 0.6667, 0.1667, 0.2477], ["H", 0.8333, 0.5, 0.2477], ["H", 0.0, 0.8333, 0.2477], ["H", 0.0, 0.3333, 0.2477], ["Y", 0.9556, 0.0403, 0.7053], ["Y", 0.6696, 0.5172, 0.6377], ["O", 0.8107, 0.7798, 0.8475], ["N", 0.1809, 0.8467, 0.6137], ["O", 0.7997, 0.2342, 0.9076], ["Y", 0.6248, 0.369, 0.7007], ["O", 0.1629, 0.4745, 0.8428], ["O", 0.1687, 0.8583, 0.9651], ["O", 0.07, 0.6095, 0.901], ["Y", 0.0118, 0.6584, 0.6366], ["O", 0.5795, 0.9091, 0.8489], ["O", 0.2157, 0.8265, 0.8417], ["N", 0.844, 0.8333, 0.6774], ["Y", 0.9359, 0.6851, 0.8769], ["Y", 0.3066, 0.0379, 0.7016], ["O", 0.8457, 0.6754, 0.6115], ["O", 0.0144, 0.4982, 0.6108], ["O", 0.1828, 0.4615, 0.6728], ["O", 0.9226, 0.1355, 0.837], ["Y", 0.4958, 0.7172, 0.9415], ["N", 0.0562, 0.9175, 0.8964], ["O", 0.5025, 0.5077, 0.6106], ["N", 0.6723, 0.3564, 0.6123], ["Y", 0.1755, 0.8334, 0.7616], ["O", 0.9656, 0.3999, 0.7876], ["O", 0.1411, 0.328, 0.9669], ["O", 0.967, 0.4429, 0.9666], ["O", 0.8943, 0.1623, 0.6725], ["Y", 0.4231, 0.2637, 0.7744], ["Y", 0.7429, 0.9401, 0.8181], ["Y", 0.9601, 0.7208, 0.6999], ["Y", 0.0863, 0.6481, 0.9456], ["O", 0.5162, 0.9955, 0.9645], ["Y", 0.9246, 0.2354, 0.9419], ["Y", 0.778, 0.6264, 0.8113], ["Y", 0.4474, 0.6255, 0.7759], ["N", 0.1915, 0.8195, 0.6736], ["O", 0.6509, 0.817, 0.6116], ["Y", 0.3668, 0.8484, 0.6383], ["N", 0.9734, 0.6891, 0.7852], ["Y", 0.6355, 0.0441, 0.8901], ["N", 0.6593, 0.391, 0.7892], ["Y", 0.1375, 0.4475, 0.7582], ["O", 0.1843, 0.1433, 0.6811], ["O", 0.0906, 0.2769, 0.9087], ["Y", 0.418, 0.9154, 0.8122], ["O", 0.1939, 0.3503, 0.612], ["Y", 0.7683, 0.2885, 0.8115], ["N", 0.0632, 0.5803, 0.7278], ["Y", 0.1836, 0.0363, 0.6378], ["Y", 0.2495, 0.0047, 0.8694], ["O", 0.1962, 0.168, 0.8548], ["N", 0.8386, 0.4772, 0.6708], ["O", 0.413, 0.2621, 0.7269], ["N", 0.8549, 0.6597, 0.9619], ["Y", 0.6711, 0.482, 0.9404], ["Y", 0.6256, 0.0475, 0.7441], ["Y", 0.8791, 0.8526, 0.9362], ["Y", 0.814, 0.9586, 0.6387], ["O", 0.5107, 0.0163, 0.6112], ["O", 0.3325, 0.0336, 0.786], ["Y", 0.2868, 0.704, 0.7034], ["Y", 0.6607, 0.1974, 0.6386], ["O", 0.4292, 0.0449, 0.8977], ["O", 0.3403, 0.175, 0.6109], ["Y", 0.3746, 0.5422, 0.6416], ["O", 0.5078, 0.1756, 0.6738], ["O", 0.7239, 0.9311, 0.7251], ["N", 0.4122, 0.5785, 0.9017], ["Y", 0.1511, 0.2896, 0.8239], ["O", 0.6659, 0.3164, 0.9659], ["N", 0.5027, 0.5198, 0.9613], ["O", 0.7506, 0.6327, 0.903], ["N", 0.2952, 0.3839, 0.784], ["O", 0.7422, 0.5891, 0.7229], ["O", 0.9857, 0.0312, 0.9651], ["Y", 0.1873, 0.4993, 0.8874], ["N", 0.8272, 0.1566, 0.6147], ["Y", 0.2901, 0.3589, 0.7038], ["O", 0.0735, 0.281, 0.7248], ["Y", 0.3595, 0.0246, 0.9422], ["O", 0.3912, 0.9181, 0.7276], ["N", 0.2945, 0.6625, 0.9613], ["Y", 0.8456, 0.5032, 0.7562], ["O", 0.875, 0.5234, 0.8397], ["O", 0.46, 0.7452, 0.6699], ["O", 0.3853, 0.5829, 0.7286], ["Y", 0.6284, 0.7215, 0.8787], ["Y", 0.0943, 0.6146, 0.8181], ["O", 0.7449, 0.2811, 0.7268], ["Y", 0.9458, 0.3714, 0.699], ["N", 0.7448, 0.9205, 0.9047], ["Y", 0.6324, 0.7177, 0.7016], ["N", 0.2953, 0.7114, 0.7863], ["O", 0.6945, 0.8427, 0.9661], ["O", 0.6499, 0.7282, 0.7961], ["N", 0.3369, 0.1926, 0.9611], ["O", 0.0022, 0.006, 0.6122], ["Y", 0.0174, 0.3251, 0.636], ["O", 0.3314, 0.6699, 0.6114], ["Y", 0.2993, 0.3499, 0.9379], ["Y", 0.9828, 0.0727, 0.8797], ["O", 0.5066, 0.4889, 0.6758], ["O", 0.0904, 0.9209, 0.7258], ["N", 0.6503, 0.0563, 0.7917]]}, "definitions": "The barrier for holes is the channel's valence edge less the insulator's, and that for electrons is the insulator's conduction edge less the channel's. By our own rule, the glass's valence edge passes over one filled level for every 20 anions, which in oxides usually puts it 0.2 to 0.7 eV under the highest, and with nitrogen can put it further. Its conduction edge passes over up to as many empty levels that are spread over fewer than ten atoms.", "run_times": ["r²SCAN and HSE06 on the channel's crystal (8 atoms): 8 s on 16 vCPUs (Intel Xeon).", "melt, quench and vibrations of the glass with PET-MAD, 6 runs (99 atoms): 997 to 1,136 s each on 4 vCPUs (Intel Xeon).", "r²SCAN relaxation of the glass in the DFT code, 6 runs (99 atoms): 90 to 743 s each on 16 vCPUs (AMD EPYC).", "levels of the glass in the DFT code, once with HSE06 and twice with dielectric-dependent PBE0, 6 runs (99 atoms): 201 to 365 s each on 16 vCPUs (AMD EPYC).", "melt and quench of the insulator on the channel with PET-MAD, 10 runs (273 atoms): 722 to 1,572 s each on 16 vCPUs (AMD EPYC, Intel Xeon).", "r²SCAN relaxation of the stack in the DFT code, 10 runs (369 atoms): 223 to 718 s each on 16 vCPUs (AMD EPYC, Intel Xeon)."]}